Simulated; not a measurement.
{"formula": "Mg2ZnSeS2", "space_group": "Cmc2_1", "property": "lattice thermal conductivity", "of": {"temperature_K": 600}, "method": {"name": "the phonons' Boltzmann equation with three-phonon, four-phonon and isotope scattering, and wave-like tunnelling between branches, on forces from r²SCAN", "program": "The DFT code, phono3py 4.13 and FourPhonon 1.3, with our own scripts for the force constants", "known_error": "In our test of r²SCAN near 300 K on 44 crystals that are bonded in three dimensions, it lay typically 13% above single crystals' measured values and 50% above polycrystals', and one in ten was off by a factor of 2."}, "notes": ["Mg and Zn are ordered here on sites with like surroundings, over which a real sample may mix them at random. The conductivity is the ordered model's. Scattering by disorder is left out, so the disordered alloy's may be several times lower, above all where it mixes unlike masses.", "The conductivity is a mean over directions, for the perfect lattice as it is at 0 K, whether or not that survives to this temperature.", "The force constants were fitted to the forces in 118 randomly displaced supercells, with Born charges found by perturbation theory with r²SCAN.", "The strongest bonds set the cubic forces' share, which says little of a loosely held atom.", "The carriers' medians are weighted by the heat that each mode carries, and that of the free path needn't be the product of the other two. These medians follow whichever modes still carry the heat, so more scattering can raise them.", "Branches are counted from the lowest at each wavevector.", "The phonons' mesh has 810 wavevectors, and a listed mode's share of the heat is that of all its equivalent wavevectors together. The modes nearest Γ also stand for the longer waves that the mesh misses, so their shares, and those of the lowest frequencies, depend on the mesh. The four-phonon rates are sampled at random, so the lifetime and share of a mode that is scattered mostly that way can be far off.", "Tunnelling between branches is in the conductivity, and is left out of the shares of the heat and of the medians.", "The grains' walls are taken to scatter every phonon. The values by axis within one grain have the bulk crystal's tunnelling.", "Wavevectors q are in the reciprocal axes of the conventional cell.", "The remaining notes are on the crystal's structure and ground state.", "The gap in r²SCAN is typically 20 to 30% too narrow, by our tests."], "structure": {"cell": {"a": 11.991, "b": 6.971, "c": 6.532}, "sites": [["Mg", "8b", 0.1706, 0.1625, 0], ["Zn", "4a", 0, 0.3251, 0.4845], ["Se", "4a", 0, 0.3421, 0.8607], ["S", "8b", 0.163, 0.1692, 0.3759]], "relaxed_in": "r²SCAN", "starting_structure": "a calculated one from the Alexandria database"}, "values": {"conductivity_W_per_m_K": 5.3, "conductivity_by_axis_W_per_m_K": {"a": 4.8, "b": 5.0, "c": 6.0}, "isotopically_pure_conductivity_W_per_m_K": 5.3, "conductivity_in_100_nm_grains_W_per_m_K": 3.2, "conductivity_by_axis_within_one_100_nm_grain_W_per_m_K": {"a": 2.7, "b": 3.0, "c": 4.0}, "frequency_below_which_heat_is_carried_in_100_nm_grains_cm-1": {"50%": 62, "90%": 163}, "percent_of_heat_by_the_lowest_three_branches_in_100_nm_grains": 60, "lattice_thermal_diffusivity_mm2_per_s": 3.0, "isochoric_heat_capacity_MJ_per_m3_K": 1.77, "heat_carriers": {"median_free_path_nm": 56, "median_speed_km_per_s": 2.5, "median_lifetime_ps": 22, "percent_of_heat_capacity_that_carries_half_the_heat": 0.87}, "frequency_below_which_heat_is_carried_cm-1": {"50%": 45, "90%": 141}, "percent_of_heat_by_frequency_cm-1": {"0 to 40": 38, "40 to 60": 28, "60 to 80": 11, "80 to 100": 4, "100 to 120": 4, "120 to 140": 5, "140 to 160": 4, "160 to 180": 3, "over 180": 4}, "percent_of_heat_by_branch": {"1": 26, "2": 27, "3": 23, "4": 2, "5": 2, "6": 1, "7 to 36": 21}, "modes_that_carry_the_most_heat": [{"branch": 3, "at": "q = (1/5, 0, 0)", "equivalent_wavevectors": 2, "frequency_cm-1": 30, "speed_km_per_s": 5.3, "lifetime_ps": 80, "percent_of_heat": 3.1}, {"branch": 3, "at": "q = (0, 1/9, 0)", "equivalent_wavevectors": 2, "frequency_cm-1": 29, "speed_km_per_s": 5.3, "lifetime_ps": 70, "percent_of_heat": 2.6}, {"branch": 3, "at": "q = (1/5, 0, 1/9)", "equivalent_wavevectors": 4, "frequency_cm-1": 41, "speed_km_per_s": 4.9, "lifetime_ps": 36, "percent_of_heat": 2.1}, {"branch": 3, "at": "q = (0, 1/9, 1/9)", "equivalent_wavevectors": 4, "frequency_cm-1": 40, "speed_km_per_s": 5.0, "lifetime_ps": 34, "percent_of_heat": 2.1}, {"branch": 3, "at": "q = (1/5, 1/9, 1/9)", "equivalent_wavevectors": 8, "frequency_cm-1": 50, "speed_km_per_s": 4.8, "lifetime_ps": 20, "percent_of_heat": 2.0}, {"branch": 3, "at": "q = (1/5, 1/9, 0)", "equivalent_wavevectors": 4, "frequency_cm-1": 41, "speed_km_per_s": 5.1, "lifetime_ps": 33, "percent_of_heat": 2.0}, {"branch": 2, "at": "q = (1/5, 1/9, 1/9)", "equivalent_wavevectors": 8, "frequency_cm-1": 26, "speed_km_per_s": 2.9, "lifetime_ps": 51, "percent_of_heat": 1.8}, {"branch": 3, "at": "q = (0, 0, 1/9)", "equivalent_wavevectors": 2, "frequency_cm-1": 33, "speed_km_per_s": 5.6, "lifetime_ps": 36, "percent_of_heat": 1.6}], "heat_capacity_weighted_anharmonic_linewidth_percent_of_frequency": 2.5, "cubic_forces_at_classical_thermal_displacements_percent_of_harmonic": 30, "four_phonon_percent_of_heat_carrying_phonons_scattering": 17, "tunnelling_percent_of_conductivity": 4}, "ground_state": {"method": "r²SCAN", "program": "dft", "energy_above_hull_meV_per_atom": 36, "magnetic_order": "none"}, "notes_on_the_results": {"notes": ["The conductivity would be 21% higher without four-phonon scattering, and 1% lower in the relaxation-time approximation.", "Our own correction for the longest sound waves, which phono3py's mesh samples poorly, gives 12% of the conductivity.", "Tunnelling isn't calculated again for the mean values without four-phonon scattering, with one isotope of each element and in grains, but is held at 0.23 W/(m K).", "By the fitted force constants, the lowest optical mode at Γ is 69 cm⁻¹, moving the atoms mostly along a, with 36% of its kinetic energy on Se, 26% on Zn, 19% on S and 19% on Mg; and the lowest mode of the waves that double the cell, at q = (0, 0, 1/2), is 52 cm⁻¹, moving the atoms mostly along a, with 35% of its kinetic energy on Se, 26% on Zn, 21% on S and 18% on Mg.", "A separate calculation of its harmonic spectrum, by frozen waves, found no imaginary mode at its own wavevectors."]}, "run_times": {"this_property": ["Drawing of randomly displaced supercells: 2 s on 4 vCPUs (AMD EPYC).", "r²SCAN single point, 102 runs: from 9 s (48 atoms, 2×2×2 k-mesh) to 42 s (60 atoms, 2×2×2 k-mesh) on 16 vCPUs, summing to 29 min.", "r²SCAN single point, 20 runs (36 atoms): from 19 s to 31 s (both of those: 2×2×2 k-mesh) on 4 vCPUs (AMD EPYC), summing to 8.6 min.", "r²SCAN DFPT permittivity and Born charges with their ground state (12 atoms, 36 k-points, further k-points of its own for the field's response): 16 s on 16 vCPUs (AMD EPYC).", "phono3py and FourPhonon, phonon Boltzmann transport with three-phonon scattering and randomly sampled four-phonon processes, after a fit of force constants to given forces (12 atoms, 810 three-phonon q-points): 4.4 min on 16 vCPUs (AMD EPYC).", "Together these used 9.6 vCPU-hours."]}}